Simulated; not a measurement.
{"formula": "Ag6GeO4(SO4)", "space_group": "I4_1/amd", "property": "lattice thermal conductivity", "of": {"temperature_K": 600}, "method": {"name": "the phonons' Boltzmann equation with three-phonon, four-phonon and isotope scattering but none by electrons, and wave-like tunnelling between branches, on forces from r²SCAN", "program": "The DFT code, phono3py 4.13 and FourPhonon 1.3, with our own scripts for the force constants", "known_error": "In our tests near 300 K, some in PBEsol, crystals that were too anharmonic for this method or had imaginary modes came out at 0.3 to 4 times the measured value."}, "notes": ["In r²SCAN the crystal has no gap, or one of under 0.1 eV. Heat that electrons carry, which is most of a good metal's, is left out, and so is their scattering of phonons. In our test, InAs, InSb and black phosphorus, whose calculated gaps are under 0.1 eV, came within 13% of their measured conductivities. Cu, TiC and θ-TaN came within 15% of the lattice's part in published calculations that have that scattering, but W was 4 times as high. Al was about 2 to 3.5 times as high as published even without it. TiN, HfN, TaC and NbC, which were checked for their high values, were 4 to 9 times as high as published lattice parts.", "An element's sites are numbered in the order in which the structure lists them.", "The supercells' electrons are smeared by 0.2 eV, which weakens any anomaly that comes from the Fermi surface.", "Wavevectors q are in the reciprocal axes of the conventional cell.", "The remaining notes are on the crystal's structure and ground state.", "r²SCAN puts Cu's and Ag's filled d levels too high, so such a compound's gap is typically 0.8 to 1.5 eV too narrow, and can close."], "caution": "Some of these results are doubtful; see the notes after them.", "values": {"conductivity_W_per_m_K": null}, "structure": {"origin_choice": 2, "cell": {"a": 6.981, "c": 18.301}, "sites": [["Ag", "8e", 0, 0.25, 0.1077], ["Ag", "16f", 0.2098, 0, 0], ["Ge", "4a", 0, 0.75, 0.125], ["S", "4b", 0, 0.25, 0.375], ["O", "16h", 0, 0.0412, 0.8209], ["O", "16h", 0, 0.0758, 0.4217]], "relaxed_in": "r²SCAN", "starting_structure": "a measured one from the Crystallography Open Database"}, "ground_state": {"method": "r²SCAN", "program": "dft", "energy_above_hull_meV_per_atom": 0, "magnetic_order": "none"}, "notes_on_the_results": {"notes": ["The conductivity isn't settled, since the calculation gives its phonons a mean width of 14.8% of their frequencies, which is too wide for the method, whose limit is 8%. That width may be the method's error, since the crystal has stiff bonds, with phonons up to 1078 cm⁻¹, and where such bonds swing, as in a molecular ion, this method can overstate four-phonon scattering. Without four-phonon scattering, whose calculated rates are unsure once they are so high, the mean width would be 6.4%. The fitted force constants give no imaginary phonon.", "The solution itself came to 0.76 W/(m K), as a mean over directions. That and the figures below may be far off, and count as no values. In our tests, crystals that were too anharmonic mostly came out at 0.4 to 0.9 times their measured conductivities, but CuI at 4 times. The force constants were fitted to the forces in 46 randomly displaced supercells, without the long-range forces of Born charges, which need a gap.", "By direction, the solution came to 0.75 W/(m K) in the plane of a and b, and 0.80 along c.", "The heat capacity is 2.74 MJ/(m³ K). In displacements as large as classical thermal motion's, the cubic forces are 24% of the harmonic ones. The strongest bonds set that figure, which says little of a loosely held atom. Over all the modes, most of which carry little heat, the phonons' widths are on average 14.8% of their frequencies, and would be 6.4% without four-phonon scattering. Four-phonon collisions make 29% of the scattering of those that carry the heat.", "Half of the heat is carried by phonons below 37 cm⁻¹, and nine tenths below 212, in a spectrum that reaches 1078 and whose widest gap runs from 721 to 963. Half is carried by free paths of over 3.9 nm, in modes that hold 0.69% of the heat capacity. Half is carried by phonons that are faster than 1.7 km/s, and half by those that live longer than 2.2 ps. These medians follow whichever modes still carry the heat, so more scattering can raise them.", "By frequency, in steps of 50 cm⁻¹ from zero, the shares of the heat are 69, 12, 5, 2, 3, 2 and 1%, with 5% above 350. By branch, counted from the lowest at each wavevector, the first 6 carry 26, 22, 23, 1, 1 and 2%, and the other 90 together 26%.", "These are the 8 modes with the largest shares of the heat on this mesh of 150 wavevectors, each with its number of equivalent wavevectors, its frequency, speed and lifetime, and their joint share: branch 3 at q = (1/5, 0, 1/3), ×8, 44 cm⁻¹, 3.4 km/s, 1.9 ps, 6.2%; branch 3 at q = (0, 0, 1/3), ×2, 24 cm⁻¹, 3.8 km/s, 8.6 ps, 5.9%; branch 3 at q = (1/5, 0, 0), ×4, 35 cm⁻¹, 3.4 km/s, 2.6 ps, 5.4%; branch 1 at q = (1/5, 0, 0), ×4, 18 cm⁻¹, 1.9 km/s, 8.0 ps, 5.1%; branch 2 at q = (1/5, 0, 1/3), ×8, 22 cm⁻¹, 1.9 km/s, 4.7 ps, 4.8%; branch 1 at q = (1/5, 0, 1/3), ×8, 18 cm⁻¹, 1.7 km/s, 5.5 ps, 4.5%; branch 2 at q = (1/5, 1/5, 1/3), ×8, 26 cm⁻¹, 1.9 km/s, 3.2 ps, 2.8%; branch 2 at q = (1/5, 0, 0), ×4, 19 cm⁻¹, 2.0 km/s, 3.5 ps, 2.5%. The modes nearest Γ also stand for the longer waves that the mesh misses, so their shares, and those of the lowest frequencies, depend on the mesh. The four-phonon rates are sampled at random, so the lifetime and share of a mode that is scattered mostly that way can be far off.", "It would be 20% higher without four-phonon scattering, the same with one isotope of each element, and 1% higher by relaxation times. Tunnelling between modes gives 61% of it, or 0.47 W/(m K), which is left out of the shares of the heat above. Our own correction for the longest sound waves, which phono3py's mesh samples poorly, gives 6% of the conductivity. In grains of 100 nm, whose walls scatter every phonon, it is 0.75 W/(m K), or 99% as much. Of the heat in those grains, tunnelling aside, half is carried below 38 cm⁻¹ and nine tenths below 213, and the lowest three branches carry 69%. With the bulk crystal's tunnelling, the conductivity within such a grain is 0.73 W/(m K) along a, 0.73 along b and 0.78 along c. Tunnelling isn't calculated again for the mean values without four-phonon scattering, with one isotope of each element and in grains, but is held at 0.47 W/(m K).", "By the fitted force constants, the lowest optical mode at Γ is 45 cm⁻¹, moving the atoms mostly perpendicular to c, with 89% of its kinetic energy on Ag (89% on Ag2) and 11% on O; and the lowest mode of the waves that double the cell, at the zone-boundary point q = (0, 0, 1), is 33 cm⁻¹, moving the atoms mostly perpendicular to c, with 71% of its kinetic energy on Ag (46% on Ag2 and 25% on Ag1) and 17% on O. Under 40 cm⁻¹ the fit can be off by tens of cm⁻¹, and can hide a weak instability.", "At 600 K its phonons are strongly damped. Heat then also shifts their frequencies, which is left out, and can change the value by a third or more. The widths and the four-phonon share may be too high, and the conductivity too low, since the crystal has stiff bonds, with phonons up to 1078 cm⁻¹, and where such bonds swing, as in a molecular ion, this method can overstate four-phonon scattering.", "A separate calculation of its harmonic spectrum, by frozen waves, found no imaginary mode at its own wavevectors."]}, "run_times": {"this_property": ["Drawing of randomly displaced supercells: 3 s on 4 vCPUs (Intel Xeon).", "r²SCAN single point, 50 runs: from 68 s (96 atoms, 18 k-points) to 5.6 min (160 atoms, 20 k-points) on 16 vCPUs, summing to 2.1 h.", "phono3py and FourPhonon, phonon Boltzmann transport with three-phonon scattering and randomly sampled four-phonon processes, after a fit of force constants to given forces (32 atoms, 150 three-phonon q-points): 3.1 min on 16 vCPUs (AMD EPYC).", "Together these used 34 vCPU-hours."]}}